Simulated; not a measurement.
{"formula": "Ba2GeO4", "space_group": "P2_1/m", "property": "band gap", "method": {"name": "HSE06, without phonons or spin–orbit coupling, but for the values that name the coupling", "program": "dft"}, "caution": "The crystal's structure or ground state is in some doubt; see the notes after the results.", "values": {"band_gap_eV": 5.59, "gap_type": "direct", "valence_top_at": "Γ", "conduction_bottom_at": "Γ", "least_direct_gap_eV": 5.59, "band_gap_with_spin_orbit_eV": 5.59}, "structure": {"cell": {"a": 5.906, "b": 6.03, "c": 7.546, "beta": 109.91}, "sites": [["Ba", "2e", 0.1846, 0.25, 0.0219], ["Ba", "2e", 0.3022, 0.25, 0.5712], ["Ge", "2e", 0.7638, 0.25, 0.211], ["O", "2e", 0.5596, 0.25, 0.3355], ["O", "2e", 0.6196, 0.25, 0.9628], ["O", "4f", 0.0413, 0.5193, 0.7292]], "relaxed_in": "r²SCAN", "starting_structure": "a calculated one from the Alexandria database"}, "ground_state": {"method": "r²SCAN", "program": "dft", "energy_above_hull_meV_per_atom": 72, "band_gap_eV": 4.63, "magnetic_order": "none"}, "notes_on_the_results": {"notes": ["Spin–orbit coupling doesn't change the gap in r²SCAN on this structure, and so is taken not to change HSE06's.", "The remaining notes are on the crystal's structure and ground state.", "The crystal lies 72 meV per atom above another structure of this formula, one from the Materials Project in space group P2_1/c."], "on_the_method": {"known_error": "In our tests on crystals other than halides to which it gave 4 to 6 eV, HSE06 missed 14 measured band gaps by 0.4 eV on average, nearly always too narrow, and 28 edges of absorption by as much, either way."}}, "run_times": {"this_property": ["HSE06 single point with band energies (14 atoms, 24 k-points, bands at 5 k-points): 28 s on 16 vCPUs (AMD EPYC).", "r²SCAN+SOC single point with band energies (14 atoms, 36 k-points, with a search for the band edges over many further k-points): 18 s on 16 vCPUs (AMD EPYC).", "Together these used 12 vCPU-minutes.", "Of these, the runs added for a study of the band edges with spin–orbit coupling (methods run: r²SCAN+SOC) used 4.8 vCPU-minutes.", "A calculation may also rest on runs that weren't added for it."]}}